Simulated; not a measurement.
{"formula": "Rh4In3Al", "space_group": "P4/mmm", "property": "Bader charges", "method": {"name": "r²SCAN, with Bader's analysis of the density", "program": "our DFT code", "known_error": "In our tests on over 100 crystals, our DFT code's and VASP's mean charges of an element differed by 0.01 e in the median, and by about 0.3 e at most, in perchlorates, where our DFT code's match a calculation with all the electrons."}, "notes": ["Sites are numbered by element in the order of the structure's list, and are given only where an element's atoms differ by 0.05 e or more.", "A Bader charge is not an oxidation state: in a salt it's usually smaller, and in an alloy it also counts how the atoms share the space.", "Our own script averages the atoms' charges, and gives any maximum of the density on a bond between two like atoms of a non-metal or metalloid to those atoms.", "Electrons between the atoms, as in an electride, count as an atom's unless the density has a maximum there."], "values": {"mean_charges_e": {"Rh": -1.01, "In": 0.68, "Al": 2.0}, "charges_of_unlike_sites_e": {"Rh1": -0.69, "Rh2": -1.32}, "mean_basin_volumes_Å3": {"Rh": 18.8, "In": 14.8, "Al": 5.6}}, "structure": {"cell": {"a": 3.068, "c": 13.295}, "sites": [["Rh", "2g", 0, 0, 0.1314], ["Rh", "2g", 0, 0, 0.3912], ["In", "1c", 0.5, 0.5, 0], ["In", "2h", 0.5, 0.5, 0.2589], ["Al", "1d", 0.5, 0.5, 0.5]], "relaxed_in": "r²SCAN", "starting_structure": "a calculated one from the Alexandria database"}, "ground_state": {"method": "r²SCAN", "program": "our DFT code", "energy_above_hull_meV_per_atom": 16, "magnetic_order": "none"}, "run_times": {"this_property": ["Our DFT code, r²SCAN single point with Bader charges (8 atoms, 768 k-points): 17 s on 4 vCPUs (AMD EPYC)."]}}